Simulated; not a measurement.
{"formula": "C14H15IO4S", "space_group": "P-1", "property": "Bader charges", "method": {"name": "r²SCAN+rVV10, with Bader's analysis of the density", "program": "our DFT code", "known_error": "In our tests on over 100 crystals, our DFT code's and VASP's mean charges of an element differed by 0.01 e in the median, and by about 0.3 e at most, in perchlorates, where our DFT code's match a calculation with all the electrons."}, "notes": ["Sites are numbered by element in the order of the structure's list, and are given only where an element's atoms differ by 0.05 e or more.", "A Bader charge is not an oxidation state: in a salt it's usually smaller, and in an alloy it also counts how the atoms share the space.", "Our own script averages the atoms' charges, and gives any maximum of the density on a bond between two like atoms of a non-metal or metalloid to those atoms.", "The values leave out spin–orbit coupling.", "The remaining notes are on the crystal's structure and ground state.", "In a crystal of molecules, the gap in r²SCAN+rVV10 was typically 35 to 45% narrower than by G₀W₀ in our tests."], "structure": {"cell": {"a": 7.955, "b": 9.955, "c": 10.5, "alpha": 70.96, "beta": 82.09, "gamma": 65.9}, "sites": [["C", "2i", 0.0174, 0.2463, 0.0147], ["C", "2i", 0.0294, 0.2085, 0.6044], ["C", "2i", 0.0236, 0.8835, 0.281], ["C", "2i", 0.0358, 0.7556, 0.5247], ["C", "2i", 0.1504, 0.9396, 0.2992], ["C", "2i", 0.1599, 0.8138, 0.5429], ["C", "2i", 0.2139, 0.9044, 0.4286], ["C", "2i", 0.2463, 0.0302, 0.2119], ["C", "2i", 0.3559, 0.0446, 0.2914], ["C", "2i", 0.3688, 0.444, 0.8828], ["C", "2i", 0.397, 0.2955, 0.2309], ["C", "2i", 0.4332, 0.5474, 0.3256], ["C", "2i", 0.473, 0.5165, 0.1908], ["C", "2i", 0.4865, 0.1218, 0.2596], ["H", "2i", 0.0141, 0.3246, 0.0684], ["H", "2i", 0.0127, 0.3152, 0.3892], ["H", "2i", 0.0039, 0.6931, 0.0927], ["H", "2i", 0.0301, 0.0887, 0.8178], ["H", "2i", 0.0832, 0.8057, 0.9451], ["H", "2i", 0.2109, 0.789, 0.6418], ["H", "2i", 0.2474, 0.4996, 0.8183], ["H", "2i", 0.3142, 0.5235, 0.3747], ["H", "2i", 0.3494, 0.5769, 0.1286], ["H", "2i", 0.3316, 0.48, 0.9737], ["H", "2i", 0.4043, 0.6683, 0.3111], ["H", "2i", 0.4087, 0.3194, 0.9113], ["H", "2i", 0.4169, 0.9259, 0.6574], ["H", "2i", 0.431, 0.9014, 0.8297], ["H", "2i", 0.4471, 0.5243, 0.6089], ["O", "2i", 0.2335, 0.3733, 0.2219], ["O", "2i", 0.2413, 0.9721, 0.9866], ["O", "2i", 0.3355, 0.9714, 0.424], ["O", "2i", 0.4713, 0.6492, 0.7872], ["S", "2i", 0.2461, 0.0969, 0.0349], ["I", "2i", 0.2117, 0.3041, 0.6264]], "relaxed_in": "r²SCAN+rVV10", "starting_structure": "a measured one from the Crystallography Open Database"}, "values": {"mean_charges_e": {"C": 0.17, "H": 0.07, "O": -1.22, "S": 1.38, "I": 0.1}, "charges_of_unlike_sites_e": {"C1": -0.21, "C2": -0.27, "C3": 0.02, "C4": 0.0, "C5": 0.0, "C6": 0.01, "C7": 0.43, "C8": -0.17, "C9": 0.48, "C10": -0.02, "C11": 1.67, "C12": -0.03, "C13": 0.43, "C14": -0.01, "H1": 0.08, "H2": 0.11, "H3": 0.08, "H4": 0.13, "H5": 0.1, "H6": 0.1, "H7": 0.01, "H8": 0.04, "H9": 0.05, "H10": 0.02, "H11": 0.03, "H12": 0.04, "H13": 0.1, "H14": 0.15, "H15": 0.02, "O1": -1.24, "O2": -1.34, "O3": -1.15, "O4": -1.15}, "mean_basin_volumes_Å3": {"C": 9.5, "H": 6.4, "O": 16.6, "S": 16.1, "I": 45.0}}, "ground_state": {"method": "r²SCAN+rVV10", "program": "our DFT code", "energy_above_hull_meV_per_atom": 216, "magnetic_order": "none"}, "notes_on_the_results": {"notes": ["The remaining notes are on the crystal's structure and ground state.", "Its volume ends 7% smaller than in the measured structure from which it began. The calculation leaves out thermal and zero-point expansion."]}, "run_times": {"this_property": ["Our DFT code, r²SCAN+rVV10 single point with Bader charges (70 atoms, 60 k-points): 97 s on 16 vCPUs (Intel Xeon)."]}}